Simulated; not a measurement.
{"formula": "Ir2AuZn8", "space_group": "Cmmm", "property": "optical response and colour of a metal", "method": {"name": "r²SCAN", "program": "dft", "known_error": "In our tests on 21 metals, its reflectance near 633 nm missed the measured one by 4 percentage points in the median, but by 19 to 28 in copper, TiN and AuAl₂, and in an earlier test by 38 in VN."}, "notes": ["The spectrum is that of independent particles, without local fields or spin–orbit coupling. The free electrons' damping isn't calculated, but taken as 0.1 eV. The transitions between bands are smeared by 0.1 eV, and their lifetimes, which would smooth peaks and dips, are left out.", "A reflectance is a flat surface's at normal incidence, and the colour is that of its mirror reflection in daylight. They and ε are means over polarisations. The film is free-standing and has that mean ε, and the sunlight is AM1.5G. The sphere is far smaller than the wavelength, and a value for a range is a mean over photon energy.", "The lowest plasmon is taken as the first energy at which ε₁ rises through zero with an ε₂ under 2, or under 5 if that zero is sharp. The strongest peak of energy loss can lie far higher. Over 8 eV ε₁ often grazes zero, so the plasmon can be many eV wide, and another zero could have counted. Its energy hasn't been tested against measurement."], "values": {"unscreened_plasma_energy_of_free_electrons_eV": 4.92, "least_unscreened_plasma_energy_over_polarisations_eV": 4.28, "polarisation_of_plasmon_and_onset": "along c", "lowest_plasmon_eV": 14.54, "interband_onset_eV": null, "reflectance_percent": {"450 nm": 46, "550 nm": 57, "633 nm": 61, "650 nm": 62}, "permittivity_at_633_nm": {"ε1": -8.0, "ε2": 17}, "interband_ε2": {"0.5 eV": 71, "0.75 eV": 43, "1 eV": 44, "1.25 eV": 35, "1.5 eV": 23, "2 eV": 16, "3 eV": 14, "5 eV": 7.2}, "plasmonic_quality_−ε1/ε2_at_633_nm": 0.46, "colour_CIELAB": {"L*": 80, "a*": 0, "b*": 10, "C*": 10}, "sunlight_absorbed_by_an_opaque_piece_percent": 36, "daylight_through_a_10_nm_film_percent": 30, "width_of_hyperbolic_range_eV": 0.0, "absorption_of_a_small_sphere_in_water_um2_per_um3": {"400 to 700 nm": 19, "700 to 1350 nm": 4.5}, "mean_interband_ε2_from_800_to_2500_nm": 41}, "structure": {"cell": {"a": 7.825, "b": 10.208, "c": 4.174}, "sites": [["Ir", "4i", 0, 0.1256, 0], ["Au", "2c", 0.5, 0, 0.5], ["Zn", "4h", 0.165, 0, 0.5], ["Zn", "4j", 0, 0.2501, 0.5], ["Zn", "8p", 0.1691, 0.3615, 0]], "relaxed_in": "r²SCAN", "starting_structure": "a calculated one from the Alexandria database"}, "ground_state": {"method": "r²SCAN", "program": "dft", "energy_above_hull_meV_per_atom": 70, "magnetic_order": "none"}, "notes_on_the_results": {"notes": ["The free electrons' plasma energy is 4.92 eV (4.4 along a, 4.3 along b and 5.9 along c). The plasmon is given for light polarised along c, where the crystal conducts best. With the transitions between bands, the lowest plasmon lies at 14.54 eV, where that polarisation's ε₁ rises through zero and ε₂, with the free electrons' part, is 1.3.", "Up to 8 eV, the mean ε₂ of the transitions between bands has a local peak of 14 at 3.0 eV. For light polarised along c, the ε₂ of the transitions between bands is already over 1 at 0.3 eV, the lowest energy that is looked at, so no onset is given. A clear window, in which it stays under 1 just above the plasmon, is looked for only where the plasmon lies under 5 eV.", "At 633 nm, by axis, ε is −3.6 + 12i along a, −4.5 + 23i along b and −16 + 17i along c. Depending on the polarisation, it reflects 52% along a, 60% along b and 72% along c, a contrast of 20 points.", "The absorption of a small sphere of it in water has no strong, clear peak between 0.5 and 5 eV, but rises to 71 μm² per μm³ by 5 eV. The sphere's plasmon needs ε₁ near −3.5 and a small ε₂.", "From 2.43 eV to 3.35 eV, ε₁ is negative for one polarisation and positive for another, and that is the widest of several such stretches. But to count as hyperbolic it has to be larger in size than ε₂ in both, and no such range is 0.05 eV wide. Within that stretch it comes nearest at 2.81 eV, where ε is 3.2 + 12i along a, 1.1 + 16i along b and −2.4 + 8.8i along c."]}, "run_times": {"this_property": ["r²SCAN single point with independent-particle optics (11 atoms, 336 k-points, 168-point k-mesh for the optics, 138 bands, k·p interpolation between the k-points): 58 s on 4 vCPUs (AMD EPYC)."]}}